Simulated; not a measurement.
{"formula": "LaAg2Al10", "space_group": "Fmmm", "property": "electric field gradients and quadrupole couplings", "method": {"name": "r²SCAN", "program": "dft", "known_error": "In our tests on 74 crystals, 83 quadrupole couplings of various elements lay typically 10% from the measured ones, and within 25% four times in five, though small ones can be far off."}, "notes": ["The gradients are for atoms at rest. Vzz is the tensor's principal value of largest size. A coupling is the size of eQVzz/h, for the isotope's tabulated quadrupole moment Q (Stone, IAEA, INDC(NDS)-0833, 2021). A site's number counts its element's sites in the structure's order."], "caution": "Some of these results are doubtful; see the notes after them.", "values": {"sites": {"La": {"Vzz_1e21_V_per_m2": 1.11, "asymmetry": 0.93, "isotope": "139La", "quadrupole_coupling_size_MHz": 5.53, "highest_NQR_line_MHz": 1.07}, "Ag": {"Vzz_1e21_V_per_m2": -3.78, "asymmetry": 0.39}, "Al1": {"Vzz_1e21_V_per_m2": 0.95, "asymmetry": 0.44, "Vzz_axis": "along c", "isotope": "27Al", "quadrupole_coupling_size_MHz": 3.37, "highest_NQR_line_MHz": 0.977}, "Al2": {"Vzz_1e21_V_per_m2": 1.21, "asymmetry": 0.13, "Vzz_axis": "towards a neighbouring Al", "isotope": "27Al", "quadrupole_coupling_size_MHz": 4.3, "highest_NQR_line_MHz": 1.29}, "Al3": {"Vzz_1e21_V_per_m2": 1.58, "asymmetry": 0.93, "Vzz_axis": "along a", "isotope": "27Al", "quadrupole_coupling_size_MHz": 5.59, "highest_NQR_line_MHz": 1.49}}}, "structure": {"cell": {"a": 5.366, "b": 12.775, "c": 13.59}, "sites": [["La", "4a", 0, 0, 0], ["Ag", "8d", 0.25, 0, 0.25], ["Al", "8e", 0.25, 0.25, 0], ["Al", "16m", 0, 0.112, 0.3873], ["Al", "16m", 0, 0.1802, 0.1767]], "relaxed_in": "r²SCAN", "starting_structure": "a calculated one from the Alexandria database"}, "ground_state": {"method": "r²SCAN", "program": "dft", "energy_above_hull_meV_per_atom": 47, "magnetic_order": "none"}, "notes_on_the_results": {"notes": ["At Al1, a coarser mesh of k-points changes the gradient by 5%.", "By Löwdin's projections, Al1's p orbital along the axis of Vzz holds 0.68 electrons, and the two across it 0.72 each on average; Al2's p orbital along the axis of Vzz holds 0.69 electrons, and the two across it 0.77 each on average; Al3's p orbital along the axis of Vzz holds 0.64 electrons, and the two across it 0.74 each on average. These counts move charge from anions to cations, so they compare only between sites with like neighbours, and to about 0.03 electron. In our tests an imbalance of under 0.2 electron followed the gradient poorly.", "At La and Ag, a coarser mesh of k-points may change the gradient by up to a quarter, or by 0.04 × 10²¹ V/m² where it is small.", "Where the asymmetry is near 1, Vzz's sign and axis say little."]}, "run_times": {"this_property": ["r²SCAN single point with electric field gradients, 2 runs (13 atoms): 9 s (384 k-points) and 12 s (864 k-points) on 16 vCPUs (AMD EPYC).", "r²SCAN single point (13 atoms, 384 k-points): 9 s on 16 vCPUs (AMD EPYC).", "Together these used 8.0 vCPU-minutes."]}}